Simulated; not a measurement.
{"formula": "Be4B6O12Se", "space_group": "I-43m", "property": "band gap under pressure", "method": {"name": "r²SCAN, from cells of slightly less and more volume with the shape and atoms relaxed, at 0 K", "program": "dft", "known_error": "In our tests of r²SCAN on nine mostly stiff crystals without moments, the gap's dE/d ln V was on average 1.0 eV from the measured one and its dE/dP 7 meV per GPa, though a soft crystal's error per GPa can be many times that."}, "notes": ["The remaining notes are on the crystal's structure and ground state.", "The gap in r²SCAN is typically 20 to 30% too narrow, by our tests."], "values": {"gap_slope_with_pressure_meV_per_GPa": 55.1, "gap_slope_with_log_volume_eV": -11.3, "least_direct_gap_slope_with_log_volume_eV": -11.3, "hydrostatic_bulk_modulus_GPa": 204}, "structure": {"cell": {"a": 7.209}, "sites": [["Be", "8c", 0.1812, 0.1812, 0.1812], ["B", "12d", 0.25, 0.5, 0], ["O", "24g", 0.1381, 0.1381, 0.4001], ["Se", "2a", 0, 0, 0]], "relaxed_in": "r²SCAN", "starting_structure": "a guess, made by putting other elements into another crystal's structure, and relaxing or resizing it with learned potentials"}, "ground_state": {"method": "r²SCAN", "program": "dft", "energy_above_hull_meV_per_atom": 0, "band_gap_eV": 7.72, "magnetic_order": "none"}, "notes_on_the_results": {"notes": ["With 2% less and more volume (steps of 0.02 in ln V), and the shape and atoms relaxed, the pressure changes by +4.24 and −3.93 GPa, which is a bulk modulus of 204 GPa.", "The r²SCAN gap changes by +225 meV when squeezed and by −226 meV when stretched, so dE/d ln V is −11.27 eV and dE/dP is 55.1 meV per GPa.", "The least direct gap changes by +226 meV when squeezed and by −227 meV when stretched, so its dE/d ln V is −11.31 eV and its dE/dP is 55.3 meV per GPa."]}, "run_times": {"this_property": ["r²SCAN relaxation in a fixed cell, 3 runs (23 atoms, 6×6×6 k-mesh): from 4 s (2 steps) to 20 s (4 steps) on 16 vCPUs, summing to 38 s.", "r²SCAN single point with band energies, 3 runs (23 atoms, 4×4×4 k-mesh, bands at 24 k-points): 21 to 22 s each on 4 vCPUs (Intel Xeon), summing to 65 s.", "Together these used 14 vCPU-minutes."]}}